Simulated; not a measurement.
{"formula": "ZnTiAs2O6", "space_group": "Pm", "property": "effective masses", "method": {"name": "r²SCAN without spin–orbit coupling or phonons, as the bare bands' conductivity masses, averaged over each edge's carriers at 300 K", "program": "The DFT code and BoltzTraP2 26.3.1"}, "notes": ["A carrier's mass is the harmonic mean over directions.", "The distance to the next band is the least at one k-point, among the states within 0.1 eV of the edge.", "Coordinates of k are in the reciprocal axes of the conventional cell.", "The remaining notes are on the crystal's structure and ground state.", "In a wide-gap oxide of Ti, V, Nb, Ta, Mo or W, the gap in r²SCAN is typically 0 to 15% below the measured edge of absorption, by our tests."], "caution": "Some of these results are doubtful; see the notes after them.", "structure": {"cell": {"a": 3.911, "b": 5.671, "c": 6.163, "beta": 94.81}, "sites": [["Zn", "1a", 0, 0, 0], ["Ti", "1b", 0.0213, 0.5, 0.4494], ["As", "1a", 0.3913, 0, 0.6072], ["As", "1b", 0.3694, 0.5, 0.086], ["O", "1a", 0.5075, 0, 0.8891], ["O", "1b", 0.5509, 0.5, 0.3792], ["O", "2c", 0.086, 0.2413, 0.6298], ["O", "2c", 0.078, 0.2843, 0.1714]], "relaxed_in": "r²SCAN", "starting_structure": "a calculated one from the Alexandria database"}, "values": {"electron_mass_mₑ": 3.4, "electron_masses_by_direction_mₑ": {"at 10° from a": 2.4, "along b": 3.8, "at 10° from the normal to the ab plane": 5.1}, "electron_density_of_states_mass_mₑ": 4.4, "effective_density_of_conduction_states_at_300_K_per_cm3": 2.3e+20, "conduction_bottom_at": "near k = (0.28, 0, −0.47)", "distance_to_the_next_conduction_band_eV": 0.33, "hole_mass_mₑ": 3.4, "hole_masses_by_direction_mₑ": {"along b": 2.3, "at 7° from c": 3.0, "at 7° from the normal to the bc plane": 11}, "hole_density_of_states_mass_mₑ": 4.3, "effective_density_of_valence_states_at_300_K_per_cm3": 2.2e+20, "valence_top_at": "zone-boundary point k = (0, 0.5, 0)", "distance_to_the_next_valence_band_eV": 0.32}, "ground_state": {"method": "r²SCAN", "program": "dft", "energy_above_hull_meV_per_atom": 75, "magnetic_order": "none"}, "notes_on_the_results": {"notes": ["HSE06 puts the valence top at zone-boundary point k = (0.5, 0.5, 0), so the holes' masses may differ from these.", "The remaining notes are on the crystal's structure and ground state.", "The crystal's relaxation moved far from the starting structure."], "on_the_method": {"known_error": "We have no test on bands as narrow as its electrons' and holes', whose masses depend strongly on the functional, and whose real carriers often hop as small polarons."}}, "run_times": {"this_property": ["r²SCAN single point with band energies, 3 runs (10 atoms, 60 k-points): from 7 s (bands at 1 k-point) to 25 s (bands at 119 k-points) on 4 vCPUs (AMD EPYC), summing to 43 s.", "r²SCAN single point with band energies, 3 runs (10 atoms, 60 k-points): from 10 s (bands at 293 k-points) to 11 s (bands at 320 k-points) on 16 vCPUs (AMD EPYC), summing to 32 s.", "BoltzTraP2, band interpolation and Boltzmann transport (10 atoms, 4 bands, 402 irreducible k-points): 10 s on 4 vCPUs (AMD EPYC).", "Together these used 12 vCPU-minutes."]}}